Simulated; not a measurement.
{"property": "formation energy and charge levels of a defect in a 2D semiconductor or insulator", "host": "monolayer WSi₂N₄ (MoSi₂N₄ type (α₁))", "formula": "WSi2N4", "defect": "a vacancy on a site of W", "symbol": "v_W", "series": ["Atoms on a site of W, in monolayer WSi₂N₄, with what is put in changing", "Monolayers with a vacancy on the site of a cation, with the host changing"], "method": "Plane-wave PAW DFT in our DFT code, on a free-standing monolayer that repeats only in its plane, with no symmetry and no vibrations. r²SCAN+rVV10 made 66 rough relaxations in a cell of 112 sites at one k-point, from different sites, remade bonds, random moves and net spins, and from the lowest neutral shapes among 120 relaxations in the learned potential PET-MAD and in another. r²SCAN+rVV10 relaxed the lowest few at each charge in the main cell of 252 sites at Γ, and HSE06, which has no dispersion here, relaxed the lowest few of those, and each charge's shape at the next. r²SCAN+rVV10 also tried HSE06's lowest. rev-vdW-DF2 relaxed only r²SCAN+rVV10's lowest, or failing that HSE06's. Each of these three functionals has its own lattice, which is held. Forces were brought under 0.025 eV/Å. The charges from −2 to +2 were tried. The screened hybrid is a single point on HSE06's structure. It is r²SCAN with a share of exact exchange that follows the sheet's calculated screening, from 11% at short range to 100% at long range. Spin–orbit coupling is only in the values that name it, which are single points with any moment along the normal. Each listed charge's lowest state in the main cell was tested by our DFT code's search for lower electronic states. A charged cell is corrected to a lone defect by our own form of the dielectric-slab correction (after Komsa and others, Phys. Rev. X 4, 031044), with r²SCAN+rVV10's static polarisabilities and the far atoms' potentials.", "lab_check_and_known_error": "This kind missed its lab check for levels, sites and ionisation energies, and passed it for the type of doping. The levels were measured by tunnelling in Mo and W dichalcogenides on substrates, while these sheets are free, and are themselves uncertain by 0.1 to 0.35 eV. With spin–orbit shifts added, HSE06's one-electron levels missed 21 measured depths by 0.30 eV on average (14% of the gap, against a mark of 10%), mostly by being shallower, and ordered 87% of clearly different pairs rightly. Its charge transition levels missed 12 by 0.29 eV (15%), the screened hybrid's by 0.27 (14%), and both ordered only 55% rightly. HSE06 had the measured type of doping in 24 of 26 cases, and the site, shape or spin in 10 of 14, some of them measured on thicker crystals, and two hosts' ionisation energies missed by 3% on average. Before doubtful measurements were set aside those were 25 of 29, 10 of 15 and, for three hosts, 6%. No formation energy was checked against a measurement. In r²SCAN+rVV10, and mostly in Mo and W dichalcogenides, a cell about twice as large moved formation energies and levels by 0.02 eV on average (under 1% of the mean energy or gap), though a shallow carrier's can move by 0.2. In that functional VASP repeated 49 formation energies to 0.02 eV on average (0.7% of their mean size), and 99 levels to under 0.01 eV (0.3% of the gap). In 59 cases from across this kind, a search with three times the starts found an HSE06 state that was over 0.1 eV lower (4% of a typical gap) at 10 of 195 charges, by up to 0.85 eV, though at none in a Mo or W dichalcogenide.", "definitions": "A defect counts as named while its guests stay near their sites and no other atom leaves its own by most of a bond. Other defects of the same atoms, such as swaps, weren't searched in full. Charge transition levels are thermodynamic, between the lowest shapes and spins found at each charge, and include the weakly screened energy of charging a sheet in vacuum. Of the band gaps, only the screened hybrid's and G₀W₀'s have that energy too, so a level just beyond another method's edge (a negative depth) can be inside a free sheet's gap. The screened hybrid's depths can be a few tenths of an eV too large, as its gap is mostly wider than G₀W₀'s and lacks spin–orbit coupling. A substrate or a dielectric would narrow the gap, and make donors and acceptors shallower. A carrier spreads over the cell if its mean weight on the outer half of the atoms is over 60% of that on all. A charge that is only such a carrier isn't counted, and a method that doesn't hold a charge has no value for its levels. A defect that is positive at mid-gap acts as a donor, and one that is negative as an acceptor, while a neutral one may still be a deep trap. There two charges are given where a level lies within 0.1 eV, and a neutral defect's spread carrier counts as given up. The screening length is 2π times the in-plane polarisability. One-electron levels are Kohn–Sham eigenvalues above that method's valence band, aligned by the far atoms with no charge correction. They're among the ten bands on either side of the last filled one, less those that spread over the cell. Without spin or spin–orbit coupling each holds two electrons. HSE06's solid reservoirs have r²SCAN+rVV10's cells, which are scaled to its own minimum unless they hold layers, chains or molecules. In a limit that is rich in one of the host's elements, the monolayer sets the other's, and no further compound is considered. A method in which the monolayer is unstable against its elements has no such limits. Heights count from the bent sheet, and nearest atoms are in Å from the defect's middle, with z along the normal. Moments are Hirshfeld's. A small v is a vacancy.", "notes": ["In r²SCAN+rVV10 the level to the charge +2 lies well inside the valence band, and isn't listed.", "At the charge +1, r²SCAN+rVV10 didn't hold a further hole at the defect.", "The charge -3 wasn't tried, and may be stable too."], "host_values": {"lattice_constants_Å": {"HSE06": [2.889], "r²SCAN+rVV10": [2.892], "rev-vdW-DF2": [2.907]}, "bonds_in_HSE06_Å": {"Si–N": [1.73, 1.74], "W–N": [2.08]}, "band_gap_eV": {"HSE06": 2.64, "screened hybrid": 3.26, "r²SCAN+rVV10": 2.24, "rev-vdW-DF2": 2.08, "r²SCAN+rVV10 with spin–orbit coupling": 2.23, "G₀W₀ from r²SCAN, on HSE06's structure": 3.07}, "valence_band_from_the_vacuum_eV": {"HSE06": -5.48, "screened hybrid": -5.79, "r²SCAN+rVV10": -5.22, "rev-vdW-DF2": -5.35, "r²SCAN+rVV10 with spin–orbit coupling": -5.22}, "static_screening_length_in_r²SCAN+rVV10_Å": 46.8, "formation_energy_eV_per_formula_unit": {"HSE06": -7.08, "r²SCAN+rVV10": -7.95, "rev-vdW-DF2": -7.24}}, "formation_energy_when_neutral_eV": {"from bcc W": {"HSE06": 7.99, "r²SCAN+rVV10": 7.55, "rev-vdW-DF2": 7.29}}, "charge_with_the_Fermi_level_at_mid_gap": {"HSE06": "-1", "screened hybrid": "0 or -1", "r²SCAN+rVV10": "-1", "rev-vdW-DF2": "0 or -1"}, "charges_stable_within_the_gap": {"HSE06": [0, -1, -2], "screened hybrid": [0, -1, -2]}, "charge_transition_levels": [{"transition": "(0/-1)", "from_the_vacuum_eV": {"HSE06": -4.27, "screened hybrid": -4.26, "r²SCAN+rVV10": -4.23, "rev-vdW-DF2": -4.39, "r²SCAN+rVV10 with spin–orbit coupling": -4.22}, "above_the_valence_band_eV": {"HSE06": 1.21, "screened hybrid": 1.54, "r²SCAN+rVV10": 0.99, "rev-vdW-DF2": 0.96, "r²SCAN+rVV10 with spin–orbit coupling": 0.99}, "below_the_conduction_band_eV": {"HSE06": 1.43, "screened hybrid": 1.72, "r²SCAN+rVV10": 1.25, "rev-vdW-DF2": 1.12, "r²SCAN+rVV10 with spin–orbit coupling": 1.23}}, {"transition": "(-1/-2)", "from_the_vacuum_eV": {"HSE06": -3.35, "screened hybrid": -3.32, "r²SCAN+rVV10": -3.31, "rev-vdW-DF2": -3.48, "r²SCAN+rVV10 with spin–orbit coupling": -3.29}, "above_the_valence_band_eV": {"HSE06": 2.13, "screened hybrid": 2.47, "r²SCAN+rVV10": 1.91, "rev-vdW-DF2": 1.87, "r²SCAN+rVV10 with spin–orbit coupling": 1.92}, "below_the_conduction_band_eV": {"HSE06": 0.5, "screened hybrid": 0.79, "r²SCAN+rVV10": 0.34, "rev-vdW-DF2": 0.21, "r²SCAN+rVV10 with spin–orbit coupling": 0.31}}], "agreement_of_the_methods": "HSE06, r²SCAN+rVV10 and rev-vdW-DF2 agree on the sign of the formation energy from the elements, and span 0.70 eV, or 9% of the largest. HSE06, screened hybrid, r²SCAN+rVV10 and rev-vdW-DF2 agree on its charge at mid-gap, though a level lies close to there. From the vacuum, the 4 functionals' (0/-1) levels span 0.16 eV, or 6% of HSE06's gap. From the vacuum, the 4 functionals' (-1/-2) levels span 0.17 eV, or 6% of HSE06's gap.", "states": [{"charge": 0, "method": "HSE06", "net_spin_μB": 0, "structure": "A site of W is empty, and around it N–N is 2.50 Å, against 2.48 Å in the perfect sheet.", "one_electron_levels_in_the_gap_eV": {"HSE06": ["1.17 (×2): empty, 58% on W, 39% on N", "2.14: empty, 54% on W, 39% on N, 7% on Si"], "r²SCAN+rVV10 with spin–orbit coupling": ["0.69 (×2): empty", "0.80 (×2): empty", "1.59 (×2): empty"]}, "nearest_atoms": ["N 0.00 1.82 1.25", "N -1.58 -0.91 -1.25", "N 1.58 -0.91 1.25", "N 1.58 -0.91 -1.25", "N -1.58 -0.91 1.25", "N 0.00 1.83 -1.25", "W -1.39 2.54 0.00", "W 1.50 -2.47 0.00", "W 2.89 -0.07 0.00", "W -2.89 -0.07 0.00", "W -1.50 -2.47 0.00", "W 1.39 2.54 0.00"]}, {"charge": -1, "method": "HSE06", "net_spin_μB": 1, "structure": "A site of W is empty, and around it N–N is 2.49 (×2) and 2.51 Å, against 2.48 Å in the perfect sheet.", "largest_moments_μB": ["W 0.28", "W 0.28", "W 0.11", "W 0.10"], "one_electron_levels_in_the_gap_eV": {"HSE06": ["0.61: up, filled, 57% on W, 40% on N", "1.40: up, empty, 56% on W, 41% on N", "2.14: up, empty, 53% on W, 40% on N, 7% on Si", "1.51: down, empty, 57% on W, 40% on N", "1.61: down, empty, 59% on W, 37% on N", "2.40: down, empty, 58% on W, 36% on N, 6% on Si"], "r²SCAN+rVV10 with spin–orbit coupling": ["0.60: filled", "0.98: empty", "1.04: empty", "1.15: empty", "1.65: empty", "1.86: empty"]}, "charge_correction_eV": 1.14, "nearest_atoms": ["N 1.55 -0.91 1.24", "N -0.02 1.80 1.24", "N -0.02 1.80 -1.24", "N 1.55 -0.91 -1.24", "N -1.59 -0.92 -1.25", "N -1.59 -0.92 1.25", "W -1.37 2.53 0.00", "W 1.51 -2.45 0.00", "W 2.88 -0.03 0.00", "W 1.42 2.51 0.00", "W -2.89 -0.07 0.00", "W -1.50 -2.47 0.00"]}, {"charge": -2, "method": "HSE06", "net_spin_μB": 2, "structure": "A site of W is empty, and around it N–N is 2.48 Å, against 2.48 Å in the perfect sheet.", "largest_moments_μB": ["W 0.25", "W 0.25", "W 0.25", "W 0.24", "W 0.24", "W 0.24"], "one_electron_levels_in_the_gap_eV": {"HSE06": ["0.91 (×2): up, filled, 55% on W, 42% on N", "2.09: up, empty, 51% on W, 41% on N, 7% on Si", "1.94 (×2): down, empty, 58% on W, 38% on N", "2.60: down, empty, 62% on W, 33% on N, 5% on Si"], "r²SCAN+rVV10 with spin–orbit coupling": ["0.81: filled", "0.92: filled", "1.39: empty", "1.47: empty", "1.68: empty", "2.09: empty"]}, "charge_correction_eV": 4.51, "nearest_atoms": ["N -1.56 -0.90 -1.24", "N 0.00 1.80 1.24", "N -1.56 -0.90 1.24", "N 0.00 1.80 -1.24", "N 1.56 -0.90 1.24", "N 1.56 -0.90 -1.24", "W -1.48 -2.47 0.00", "W -1.40 2.52 0.00", "W 1.48 -2.47 0.00", "W 2.88 -0.05 0.00", "W 1.40 2.52 0.00", "W -2.88 -0.05 0.00"], "next_states_found": [{"higher_by_eV": {"HSE06": 0.07}, "net_spin_μB": 0, "structure": "A site of W is empty, and around it N–N is 2.49 Å, against 2.48 Å in the perfect sheet. Its moments are opposed (a broken-symmetry state), so this isn't a true gap between multiplets."}]}], "run_times": ["r²SCAN+rVV10 single point in our DFT code (112 atoms): 21 s on 4 vCPUs (AMD EPYC).", "r²SCAN+rVV10 rough relaxations of the search, up to eight in turn, in our DFT code, 15 runs (111 atoms): 33 to 1,730 s each on 4 vCPUs (AMD EPYC, Intel Xeon).", "relaxations with a learned potential, and not DFT (111 atoms): 12 s on one shared H100.", "relaxations with the learned potential PET-MAD, and not DFT (111 atoms): 294 s on 16 vCPUs (AMD EPYC).", "r²SCAN+rVV10 single point in our DFT code, 5 runs (251 to 252 atoms): 49 to 308 s each on 16 vCPUs (AMD EPYC, Intel Xeon).", "r²SCAN+rVV10 relaxation in our DFT code, 9 runs (251 atoms): 86 to 561 s each on 16 vCPUs (AMD EPYC, Intel Xeon).", "HSE06 single point in our DFT code (252 atoms): 15 s on one H200.", "HSE06 relaxation in our DFT code, 5 runs (251 atoms): 12 to 46 s each on one H200.", "HSE06 search for a lower electronic state in our DFT code, 3 runs (251 atoms): 50 to 58 s each on one H200.", "r²SCAN+rVV10 search for a lower electronic state in our DFT code, 4 runs (251 atoms): 270 to 1,284 s each on 16 vCPUs (AMD EPYC, Intel Xeon).", "screened hybrid single point in our DFT code (252 atoms): 31 s on one H200.", "screened hybrid single point with a search for a lower electronic state in our DFT code, 3 runs (251 atoms): 53 to 129 s each on one H200.", "rev-vdW-DF2 single point in our DFT code (252 atoms): 57 s on 16 vCPUs (AMD EPYC).", "rev-vdW-DF2 relaxation with a search for a lower electronic state in our DFT code, 3 runs (251 atoms): 112 to 543 s each on 16 vCPUs (AMD EPYC, Intel Xeon).", "r²SCAN+rVV10 spin–orbit single point in our DFT code (252 atoms): 18 s on one H200.", "r²SCAN+rVV10 spin–orbit single point with a search for a lower electronic state in our DFT code, 3 runs (251 atoms): 22 to 53 s each on one H200."]}